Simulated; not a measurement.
{"fragment": "Rh(CH3CH(CH2)CH3)F2", "formula": "RhC4H9F2", "abbreviations": {"CH3CH(CH2)CH3": "isobutyl, C4H9"}, "face": "RhAl(110)", "about": "Part of a network of reactions for the thermal atomic layer deposition of RhAl on itself. The slab was cut from the crystal at rev-vdW-DF2's lattice (a = 2.990 Å), and is 6.4 Å thick, with its lowest 50% of atoms held and Al and Rh outermost. In rev-vdW-DF2 it had the lowest surface energy of 8 endings of 5 low-index faces that aren't polar, each in its smallest cell, at chemical potentials midway between those of the film's equilibria with its two neighbouring solids. In rev-vdW-DF2's tests of this slab with Cl, CO and an adatom, a finer k-mesh than the energies' moved an energy of adsorption by up to 0.04 eV (2.3%), a wider cell (where the site was the same) by 0.009 eV (0.5%), and more held layers by 0.06 eV (3.7%), where the percentages are of those energies' mean size.", "method": "Plane-wave PAW DFT. rev-vdW-DF2 made the structures and vibrations, from starts that learned potentials proposed, and r²SCAN+rVV10, optB88-vdW and RPBE are single points on those structures. optB88-vdW is close kin to rev-vdW-DF2, so their agreement shows little, and RPBE has no dispersion, so it binds large fragments too weakly. A star marks what is adsorbed. Each fragment is alone in its cell on a clean face, where a film that grows is crowded and rough. Energies are electronic, with no zero-point energy unless they say so. The slab is Al32Rh32, with its lowest 32 atoms held, in a cell of 1.01 nm² by 27.5 Å, with a dipole correction. Its k-mesh is 2×2 shifted for structures and 3×3 for energies, which are extrapolated from a Gaussian smearing of 0.2 eV. Each energy had a search for lower electronic states. rev-vdW-DF2's also tested for a magnet, and the other methods have spin only where it found one. Free molecules and solids were relaxed in rev-vdW-DF2 too, in cells and meshes of their own, and each method has one cutoff for them and the slab. Atoms count as bonded within 1.22 times the sum of their covalent radii plus 0.1 Å, and hollows of different stacking aren't told apart. Wavenumbers are with the slab held still, so by the reduced mass the stretch of a bond to one of its atoms is too low, by up to about half where that atom is much the lighter.", "search": "The learned potential PET-MAD relaxed 112 starts, which were made by docking it at random sites. It then tried 96 changes to the lowest. Another learned potential relaxed 144 more starts. DFT relaxed 5 of the proposed structures.", "known_errors": ["Against 9 binding energies of H, O and small molecules on Ru, Rh and Ir, derived from measurements, the mean absolute error was 0.33 eV (29% of the mean size) in rev-vdW-DF2, 0.49 (43%) in r²SCAN+rVV10, 0.33 (29%) in optB88-vdW and 0.29 (25%) in RPBE. In rev-vdW-DF2, all of them were too strong. RPBE's error is mostly that of NH₃ and two alkanes, which it binds too weakly or not at all. In rev-vdW-DF2, 7 differences between them of over 0.2 eV (0.61 on average) were 25% off, and 100% had the right sign. So rev-vdW-DF2 missed our pass mark (0.2 eV and 25%, with differences under 50% off and 85% right in sign). Trends between faces are barely tested. No measured case had a halogen, a precursor or a large ligand, or was on Mo or a compound.", "In all 26 whole reactions that were checked against tabulated enthalpies (of metal halides, carbonyls and RuO₄), all four methods put the way from the gaseous precursor to the film too far uphill, by a mean 1.6 to 1.9 eV a molecule (47% to 57% of the mean size). Their spread doesn't show this error, and how it's shared among the steps is unknown.", "A random 75 early fragments were searched again, about three times as hard and from another seed. In rev-vdW-DF2 that found a state over 0.1 eV lower (3% of a mean formation energy) in 6 of them, by at most 0.8 eV. The larger ones among them had had about 50 to 65 starts on PET-MAD, where later ones have 112."], "first_starts_that_became_something_else_on_PET-MAD": {"Rh(CH3CH(CH2)CH3)F* + F*": 45, "Rh(CH3CH(CH2)CH3)* + 2 F*": 13, "RhH(CH3C(CH2)CH3)F* + F*": 1}, "formation_energy_eV": {"reaction": "Rh(solid) + 4 CH4(g) + 2 HF(g) → Rh(CH3CH(CH2)CH3)F2* + 4.5 H2(g)", "rev-vdW-DF2": 1.71, "r²SCAN+rVV10": 1.69, "optB88-vdW": 1.34, "RPBE": 3.18, "range": "1.84 eV, 93% of their mean size (0.37 eV without RPBE)", "signs": "agree"}, "in_rev-vdW-DF2": {"bonded": "Rh to 2 Al and 2 Rh; F to 1 Al (×2)", "bonds_to_the_slab_Å": {"Rh1–Rh(s)": [2.6, 2.67], "Rh1–Al(s)": [2.82, 2.83], "F15–Al(s)": [1.81], "F16–Al(s)": [1.81]}, "own_bonds_Å": {"Rh1–C2": 2.04, "C2–C5": 1.52, "C5–C7": 1.53, "C5–C11": 1.53, "Rh1–F15": 2.06, "Rh1–F16": 2.06}, "bader_charge_e": -1.18, "bader_charges_e": {"Rh1": 0.45, "C2": -0.1, "C5": 0.07, "C7": 0.02, "C11": 0.02, "F15": -0.8, "F16": -0.8}, "work_function_eV": {"clean": 5.05, "with_it": 4.7}, "d_band_centre_of_the_bonded_atoms_when_clean_eV": -1.61, "largest_move_of_a_slab_atom_Å": 0.23, "poses_and_their_eV_above_it_on_the_structures_mesh": [["Rh to 2 Al and 2 Rh; F to 1 Al (×2)", 0.0], ["Rh to 2 Al and 2 Rh; F to 1 Al (×2)", 0.03]], "structure_Å": "Rh1 0.00 0.00 2.00; C2 0.13 0.18 4.03; H3 -0.93 0.28 4.35; H4 0.55 -0.79 4.35; C5 0.98 1.36 4.47; H6 0.95 1.32 5.58; C7 0.40 2.71 4.04; H8 -0.66 2.80 4.29; H9 0.50 2.84 2.95; H10 0.95 3.53 4.53; C11 2.45 1.23 4.05; H12 2.56 1.35 2.96; H13 3.06 2.00 4.54; H14 2.87 0.24 4.32; F15 1.67 -1.22 2.02; F16 -1.70 1.17 2.02; Al(s) -1.82 1.22 0.22; Al(s) 1.75 -1.31 0.22; Rh(s) -0.90 -1.27 -0.16; Rh(s) 0.83 1.18 -0.16"}, "run_times": ["a search for a fragment's poses with the learned potential PET-MAD (80 atoms): 693 s on 16 vCPUs (AMD EPYC).", "relaxations with a learned potential, and not DFT (80 atoms): 26 s on one shared H100.", "rev-vdW-DF2 relaxation of a slab, 6 runs (64 to 80 atoms): 21 to 711 s each on 16 vCPUs (AMD EPYC, Intel Xeon).", "rev-vdW-DF2 single point on a slab, with a search for lower electronic states, 3 runs (64 to 80 atoms): 18 to 220 s each on 16 vCPUs (AMD EPYC, Intel Xeon).", "r²SCAN+rVV10 single point on a slab, with a search for lower electronic states, 2 runs (64 to 80 atoms): 151 to 297 s each on 16 vCPUs (Intel Xeon).", "optB88-vdW single point on a slab, with a search for lower electronic states, 2 runs (64 to 80 atoms): 44 to 94 s each on 16 vCPUs (Intel Xeon).", "RPBE single point on a slab, with a search for lower electronic states, 2 runs (64 to 80 atoms): 25 to 40 s each on 16 vCPUs (AMD EPYC).", "rev-vdW-DF2 force constants of an adsorbate by finite differences in the DFT code, 3 runs (80 atoms): 378 to 530 s each on 16 vCPUs (AMD EPYC)."]}